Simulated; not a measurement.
{"formula": "GaV2Te4", "space_group": "C2/m", "property": "band gap", "method": {"name": "HSE06, without phonons or spin–orbit coupling", "program": "dft", "known_error": "In our tests HSE06 left no gap in two magnets that are measured to have one of about 1 eV or more."}, "notes": ["The calculation keeps the crystal's symmetry, so it could miss a gap that needs orbitals or charges to order, or atoms to pair.", "The remaining notes are on the crystal's structure and ground state.", "r²SCAN+rVV10 can give a metal moments that are too large, or that the real one lacks, and can choose the wrong order."], "structure": {"cell": {"a": 14.841, "b": 3.9, "c": 6.665, "beta": 111.38}, "sites": [["Ga", "2a", 0, 0, 0], ["V", "4i", 0.2604, 0, 0.3052], ["Te", "4i", 0.1192, 0, 0.4679], ["Te", "4i", 0.3499, 0, 0.9981]], "relaxed_in": "r²SCAN+rVV10", "starting_structure": "a calculated one from the Alexandria database"}, "values": {"band_gap_eV": 0.0}, "ground_state": {"method": "r²SCAN+rVV10", "program": "dft", "energy_above_hull_meV_per_atom": 105, "band_gap_eV": 0.0, "band_gap_with_spin_orbit_eV": 0.0, "magnetic_order": "antiferromagnetic"}, "run_times": {"this_property": ["HSE06 single point with band energies (14 atoms, 40 k-points, bands at 8 k-points, spin-polarised): 72 s on 16 vCPUs (AMD EPYC).", "HSE06 single point with band energies (14 atoms, 40 k-points, bands at 8 k-points, spin-polarised): 71 s on 32 vCPUs (AMD EPYC).", "PBEsol+U single point, 5 runs (14 atoms, 8 k-points, spin-polarised): 9 to 28 s each on 4 vCPUs (Intel Xeon), summing to 67 s.", "PBEsol+U search for the lowest filling of the orbitals (14 atoms, 8 k-points, spin-polarised, light settings): 41 s on 4 vCPUs (Intel Xeon).", "Together these used 64 vCPU-minutes."]}}